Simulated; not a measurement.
{"formula": "WMoS4", "space_group": "Amm2", "property": "point defect", "of": {"defect": "Pm on W's site"}, "method": {"name": "HSE06 supercell at one k-point, with the atoms held where r²SCAN+rVV10 left them after a search in PBEsol, and corrected for its size, with the 4f electrons of Pm held in the core, as many as Pm³⁺ has", "program": "VASP 6.6.1, with our DFT code for the band gap and the permittivities, and pydefect 0.10.1 for the correction", "known_error": "This sort of defect wasn't checked systematically, but donors' levels deeper than 0.1 eV were 0.3 eV from measured ones on average, and anion vacancies' 0.5 eV; any level at which the 4f shell of Pm gains or loses an electron is missing, and so is any charge that needs one."}, "notes": ["Charges from +1 to −1 were calculated, in a supercell of 54 atoms whose images lie 9.5 Å apart. There, at one mean-value k-point, away from Γ, VASP relaxed eight defect structures with PBEsol, and then, with r²SCAN+rVV10, the best at each charge that the defect held. A relaxation stops, often at its first step in the second functional, once it is predicted to gain under 4 meV more in the first or 8 meV in the second, and that gain is counted. One that runs out of steps may have up to 50 meV left. The size correction (after Kumagai and Oba) uses a static permittivity of 5.3 to 14.0 by axis.", "The 4f electrons of Pm are held in the core, so any band edge, level or trapping that they would bring is left out.", "No charge more negative than −1 was calculated, though it may reach one, so a level may be missing. This Pm has three valence electrons fewer than the W that it replaces, so the defect could take electrons as far as a charge of −3, and may well have further acceptor levels. Only the nearest neighbours are listed, so longer bonds may be left out.", "A shallow level's depth isn't the hybrid's own, since the model takes its mass and permittivity from the study in r²SCAN.", "The remaining notes are on the crystal's structure and ground state.", "The gap in r²SCAN+rVV10 is typically 20 to 30% too narrow, by our tests."], "caution": "The crystal's structure or ground state is in some doubt; see the notes after the results.", "values": {"host_band_gap_eV": 1.53, "stable_charges": [0, -1], "further_charges_may_be_stable": true, "transition_levels": [{"charges": "0/-1", "above_valence_band_eV": 0.1, "below_conduction_band_eV": 1.43, "kind": "shallow acceptor"}]}, "structure": {"cell": {"a": 3.179, "b": 12.642, "c": 5.488}, "sites": [["W", "2a", 0, 0, 0], ["Mo", "2b", 0.5, 0, 0.4978], ["S", "4d", 0, 0.1233, 0.3319], ["S", "4e", 0.5, 0.1231, 0.8329]], "relaxed_in": "r²SCAN+rVV10", "starting_structure": "a calculated one from the Open Quantum Materials Database"}, "ground_state": {"method": "r²SCAN+rVV10", "program": "our DFT code", "energy_above_hull_meV_per_atom": 3, "magnetic_order": "none"}, "notes_on_the_results": {"notes": ["VASP then ran HSE06 on three of the defect's structures and on the perfect cell, with the atoms held. Those are the states that were stable in r²SCAN or might become so, and the hybrid hasn't tested any other charge. The valence-band top is the perfect cell's highest level, moved by r²SCAN's step from its k-point to the true top, and the gap of 1.5 eV is HSE06's by our DFT code. These values leave out spin–orbit coupling, which narrows the ground state's gap by 0.04 eV.", "As the Fermi level rises through the gap, the defect's charge goes from 0 to −1. (0/−1) is shallow: no deeper state of its hole was found, and a hydrogen-like model with a calculated band mass of 0.76 free-electron masses binds it by roughly 0.1 eV. No positive state was found to be stable in the gap (though the crossing (+1/−1) lies only 0.18 eV inside the valence band).", "Counting from the valence-band top, the study from r²SCAN+rVV10's energies, in the same gap, has (0/−1) shallow, about 0.1 eV from the valence-band top by a hydrogen-like model.", "At a charge of −1, it has 6 S at 2.64 to 2.66 Å, where W had 6 S at 2.40 Å.", "The remaining notes are on the crystal's structure and ground state.", "The crystal's relaxation moved far from the starting structure."]}, "run_times": {"this_property": ["Our DFT code, r²SCAN single point, 2 runs (6 atoms): 4 s (105 k-points) and 7 s (324 k-points) on 4 vCPUs (AMD EPYC).", "Our DFT code, r²SCAN single point with band energies, 4 runs (6 atoms): from 5 s (105 k-points, bands at 39 k-points) to 9 s (243 k-points, bands at 4 k-points) on 4 vCPUs (AMD EPYC), summing to 31 s.", "Our DFT code, HSE06 single point with band energies (6 atoms, 150 k-points, bands at 4 k-points): 50 s on 16 vCPUs (AMD EPYC).", "Our DFT code, r²SCAN DFPT Γ-point phonons, permittivity and Born charges with their ground state (6 atoms, 168 k-points, further k-points of its own for the field's response): 18 s on 16 vCPUs (AMD EPYC).", "pydefect, finite-size charge corrections, 9 runs: 2 to 3 s each on 4 vCPUs (AMD EPYC), summing to 24 s.", "Its runs, timed or not, include those on the perfect crystal, and the semilocal search for the defect's structures."]}}